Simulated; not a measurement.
{"formula": "TiTe", "space_group": "I4_1md", "property": "band gap", "method": {"name": "HSE06, without phonons or spin–orbit coupling, but for the values that name the coupling", "program": "dft", "known_error": "In our tests HSE06 closed several narrow gaps, of up to 0.3 eV, and an optical one of 0.75 eV. A zero can also be false where the real crystal has a lower symmetry."}, "notes": ["The calculation keeps the crystal's symmetry, so it could miss a gap that needs orbitals or charges to order, or atoms to pair."], "caution": "The crystal's structure or ground state is in some doubt; see the notes after the results.", "values": {"band_gap_eV": 0.0, "band_gap_with_spin_orbit_eV": 0.0}, "structure": {"cell": {"a": 3.655, "c": 12.702}, "sites": [["Ti", "4a", 0, 0, 0], ["Te", "4a", 0, 0, 0.4161]], "relaxed_in": "r²SCAN", "starting_structure": "a calculated one from the Alexandria database"}, "ground_state": {"method": "r²SCAN", "program": "dft", "energy_above_hull_meV_per_atom": 114, "band_gap_eV": 0.0, "band_gap_with_spin_orbit_eV": 0.0, "magnetic_order": "none"}, "notes_on_the_results": {"notes": ["The bands touch, cross or nearly do, so any gap is under 0.05 eV.", "The band edges aren't followed once the gap has closed, so how far the bands overlap or have crossed is unknown.", "When HSE06 is made self-consistent with spin–orbit coupling, any gap is still under 0.05 eV.", "The remaining notes are on the crystal's structure and ground state.", "Another structure of this formula, one built by analogy with a form of ZrTe, in space group Pnma, lies 72 meV per atom below the crystal.", "The ground state's bands, in r²SCAN, touch or overlap only slightly, and that functional can close a real gap."]}, "run_times": {"this_property": ["HSE06 single point with band energies (4 atoms, 243 k-points, bands at 9 k-points): 20 s on 16 vCPUs (AMD EPYC).", "HSE06 single point (4 atoms, 243 k-points): 10 s on 16 vCPUs (AMD EPYC).", "HSE06+SOC single point with band energies (4 atoms, 243 k-points, bands at 4 k-points): 2.2 min on 16 vCPUs (AMD EPYC).", "Together these used 44 vCPU-minutes."]}}